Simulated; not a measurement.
{"formula": "VFe2Ir", "space_group": "P4/mmm", "property": "relaxed structure and formation energy", "method": {"name": "r²SCAN", "program": "dft", "known_error": "On magnetic metals in our tests, it missed measured formation enthalpies by 0.08 eV per atom and volumes by 2% on average. Its competing phases and elements may have used any of our builds. Put on one zero, their energies agreed within 0.13 meV per atom in nine of ten, but about one magnetic run in fifty ended in another state."}, "notes": ["A learned potential took the relaxation's first steps, and DFT finished it. No distortion of lower symmetry was looked for, except any that an order of spins or orbitals brings, so the crystal may be unstable against one.", "The values with spin–orbit coupling rest on a further run, with no atom moved and the spins started along c. All the others leave it out.", "The hull is built from a list of measured and predicted phases of these elements, in the same method. Most of those were relaxed by a learned potential and then loosely by DFT, which in a few left the potential's cell as it was.", "In our tests the cohesive energies of 22 transition metals missed by 0.4 eV per atom on average, and a compound carries its elements' errors in proportion.", "The states at the Fermi level are averaged over about 0.1 eV.", "The formation energy is relative to bcc V, ferromagnetic bcc Fe and fcc Ir.", "Our list of phases has no other structure of this formula, so none was compared.", "r²SCAN puts the magnetic metals Cr, Fe and Co too low in energy beside many of their compounds, so one that has been made can seem unstable, most of all where that element is among its competing phases. In our tests, the formation energies of CoSb, Co₂P, Zr₂Co, HfCo₂, FeGe, FeSi and Cr₃Si lay about 0.1 to 0.2 eV per atom above measured ones, but those of Pt's alloys with Cr or Fe (CrPt₃, FePt, FePt₃ and Fe₃Pt) lay about as far below.", "r²SCAN can give a metal moments that are too large, or that the real one lacks, and can choose the wrong order."], "structure": {"cell": {"a": 3.707, "c": 3.738}, "sites": [["V", "1a", 0, 0, 0], ["Fe", "2e", 0, 0.5, 0.5], ["Ir", "1c", 0.5, 0.5, 0]], "relaxed_in": "r²SCAN", "before_relaxation": {"source": "a calculated one from the Alexandria database", "space_group": "P4/mmm", "cell": {"a": 3.677, "c": 3.714}, "sites": [["V", "1a", 0, 0, 0], ["Fe", "2e", 0, 0.5, 0.5], ["Ir", "1c", 0.5, 0.5, 0]]}}, "values": {"formation_energy_eV_per_atom": -0.233, "energy_above_hull_meV_per_atom": 76, "cohesive_energy_eV_per_atom": 5.51, "band_gap_eV": 0.0, "states_at_fermi_level_per_eV_per_atom": 0.67, "unenhanced_sommerfeld_coefficient_mJ_per_K2_per_mol_of_atoms": 1.57, "density_g_per_cm3": 11.47, "volume_Å3_per_atom": 12.84, "magnetic_order": "ferrimagnetic", "kind_of_order_is_decided_in_this_method": true, "net_moment_μB_per_formula_unit": 3.69, "formation_energy_with_spin_orbit_eV_per_atom": -0.232, "band_gap_with_spin_orbit_eV": 0.0, "states_at_fermi_level_with_spin_orbit_per_eV_per_atom": 0.68, "dimensions_of_bonding": 3, "is_polar": false, "nearest_neighbours_Å": {"Fe–Fe": 2.62, "V–Ir": 2.62}, "neighbours": {"V": "4 Ir at 2.62 Å and 8 Fe at 2.63 Å [cuboctahedron]", "Fe": "4 Fe at 2.62 Å, 4 V at 2.63 Å and 4 Ir at 2.63 Å [cuboctahedron]", "Ir": "4 V at 2.62 Å and 8 Fe at 2.63 Å [cuboctahedron]"}, "shortest_distances_of_other_pairs_Å": {"V–V": 3.71, "Ir–Ir": 3.71}, "lowest_mixture_of_other_formulas": [{"formula": "VIr", "space_group": "Cmmm", "share_of_atoms": 0.429, "formation_energy_eV_per_atom": -0.605, "structure_is_from": "the Materials Project"}, {"formula": "Fe7Ir", "space_group": "Im-3m", "share_of_atoms": 0.286, "formation_energy_eV_per_atom": -0.096, "structure_is_by_analogy": true}, {"formula": "VFe7", "space_group": "I4/mmm", "share_of_atoms": 0.286, "formation_energy_eV_per_atom": -0.08, "structure_is_from": "our own calculations"}], "energy_above_that_mixture_meV_per_atom": 76}, "run_times": {"relaxation_and_ground_state": ["The learned potential PET-OMat, first guess at the structure, which DFT may not use (4 atoms): 6 s on 4 vCPUs (AMD EPYC).", "r²SCAN single point (4 atoms, 192 k-points, spin-polarised): 11 s on 4 vCPUs (AMD EPYC).", "r²SCAN relaxation (4 atoms, 686 k-points, spin-polarised, 6 steps): 17 s on 4 vCPUs (AMD EPYC).", "r²SCAN relaxation, 3 runs (4 atoms, spin-polarised, 6 steps): from 12 s (686 k-points) to 26 s (4,056 k-points) on 16 vCPUs (AMD EPYC), summing to 57 s.", "r²SCAN single point, 10 runs (light settings): from 6 s (4 atoms, 864 k-points) to 31 s (8 atoms, 432 k-points, spin-polarised) on 4 vCPUs (AMD EPYC), summing to 2.5 min.", "r²SCAN single point (8 atoms, 432 k-points, spin-polarised, light settings): 12 s on 16 vCPUs (AMD EPYC).", "r²SCAN single point with band energies (4 atoms, 3,888 k-points, bands at 370 k-points, spin-polarised): 12 s on 16 vCPUs (AMD EPYC).", "r²SCAN single point with density of states (4 atoms, 2,662 k-points, spin-polarised): 27 s on 4 vCPUs (AMD EPYC).", "r²SCAN+SOC single point with density of states (4 atoms, 2,662 k-points): 18 s on 16 vCPUs (AMD EPYC).", "Together these used 41 vCPU-minutes."]}}